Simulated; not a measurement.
{"formula": "SrCu5Ga2", "space_group": "Immm", "property": "plasma frequency and Fermi velocity", "method": {"name": "r²SCAN", "program": "The DFT code and BoltzTraP2 26.3.1", "known_error": "In our tests on 28 metals, its plasma frequencies missed the measured ones by 13% in the median and were mostly too high, most of all in the magnets Fe and FeSn, at 1.7 and 2.6 times the measured."}, "notes": ["BoltzTraP2 interpolated the bands from 5503 irreducible k-points. The sums over the Fermi surface are at 300 K, without spin–orbit coupling. The plasma frequency is Drude's, unscreened. All electrons are taken to have one mean free path λ, which isn't calculated. Correlations that make electrons heavier are left out."], "structure": {"cell": {"a": 3.934, "b": 6.747, "c": 9.783}, "sites": [["Sr", "2a", 0, 0, 0], ["Cu", "2d", 0.5, 0, 0.5], ["Cu", "8l", 0, 0.1784, 0.3663], ["Ga", "4j", 0.5, 0, 0.2537]], "relaxed_in": "r²SCAN", "starting_structure": "a calculated one from the Alexandria database"}, "values": {"plasma_frequency_eV": 5.6, "rms_fermi_velocity_1e5_m_per_s": 7.04, "resistivity_times_mean_free_path_1e-16_ohm_m2": 11.6, "lowest_plasma_frequency_eV": 4.77, "highest_plasma_frequency_eV": 6.4, "resistivity_times_mean_free_path_along_best_axis_1e-16_ohm_m2": 9.2, "resistivity_times_mean_free_path_along_worst_axis_1e-16_ohm_m2": 15.6}, "ground_state": {"method": "r²SCAN", "program": "dft", "energy_above_hull_meV_per_atom": 128, "magnetic_order": "none"}, "notes_on_the_results": {"notes": ["The plasma frequency is 6.40 eV along a, 5.51 along b and 4.77 along c, with a root mean square of 5.60. On their own k-mesh, these sums have 0.39 states per eV and atom at the Fermi level.", "The resistivity times λ is 9.20 × 10⁻¹⁶ Ω m² along a, 11.6 along b and 15.6 along c, with a harmonic mean of 11.6."]}, "run_times": {"this_property": ["r²SCAN single point with band energies (8 atoms, 320 k-points, bands at 102 k-points): 23 s on 4 vCPUs (Intel Xeon).", "r²SCAN single point with band energies, 13 runs (8 atoms, 320 k-points): from 11 s (bands at 988 k-points) to 32 s (bands at 1,100 k-points) on 16 vCPUs, summing to 4.5 min.", "BoltzTraP2, band interpolation and Boltzmann transport, 4 runs (8 atoms): from 8 s (6 bands, 102 irreducible k-points) to 32 s (7 bands, 1,976 irreducible k-points) on 4 vCPUs (AMD EPYC), summing to 64 s.", "BoltzTraP2, band interpolation and Boltzmann transport (8 atoms, 7 bands, 5,503 irreducible k-points): 96 s on 32 vCPUs (Intel Xeon).", "Together these used 2.1 vCPU-hours."]}}